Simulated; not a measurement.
{"material": "Fd-3m LiZn(100) on P4₂/mnm IrO₂(110)", "family": "joints between two conductors", "design": {"substrate": "IrO2", "film": "LiZn", "fit": 1}, "method": "One abrupt interface between two stoichiometric slabs in vacuum, at 0 K, with the film strained to the substrate. Indices are on the axes of each space group's standard setting. Each crystal was relaxed beforehand in r²SCAN+rVV10 in VASP. The learned potential PET-MAD ranked its faces and endings, and with D3 chose the arrangement, and but for magnetic metals and some other magnets set the film's thinning and inner displacements and each slab's far face, which DFT holds as they are. r²SCAN+rVV10 in our DFT code (PAW, 480 eV, dipole correction) relaxed up to 6 Å on each side of the interface, and the same atoms of each slab alone, for up to three pairs of endings. The values are those of the pair with the highest work of separation less the cost of its two cuts, which is the potential's less what the bare slabs gain in DFT.", "check_against_measurements": {"summary": "The works were compared with published values for 30 pairs. The 6 pairs of solid elements, whose values rest on estimated surface energies, were 0.27 J/m² off (root mean square), but the 24 of a metal on a carbide, nitride or boride, mostly measured as liquid drops and then raised by 28% (the median by which the solid metals' calculated surface energies exceed their liquids' measured surface tensions), were 1.3 J/m² too high on average, and their differences hardly beat predicting none (1.15 against 1.26 J/m²). The work functions of 41 faces, nearly all of elements, were 0.31 eV off, and 0.11 eV too low on average. Works between other compounds, and the distance, are unchecked. About a fifth of the library was added after this comparison: most of its magnets, ordered alloys and semimetals, every crystal of over 24 atoms, and those with Pr, Nd or a noble gas.", "properties": {"work of separation": {"bar": "missed, with an error in a change of 1.18 J/m², against a bar of 0.45 and 1.44 for predicting no change", "least_change_taken_as_resolved": "1.45 J/m²"}, "contact potential": {"bar": "missed, with an error in a change of 0.41 eV, against a bar of 0.30 and 0.82 for predicting no change", "least_change_taken_as_resolved": "0.45 eV"}}}, "warnings": ["Nothing tests how far the two crystals would react in time, or whether this interface could be grown. Other faces, endings or oxygen contents can give very different values."], "substrate": {"formula": "IrO2", "space_group": "P4_2/mnm", "lattice_lengths_A": [4.47, 4.47, 3.159], "face": "(110)", "cells_in_the_ending": 1, "outer_planes_before_relaxing": "O, Ir₂O₂ at 1.2 Å, O at 2.4 Å", "on_the_relaxed_bare_face": "each element's outermost atom lies at a depth of 0.0 Å for O and 1.2 Å for Ir", "bare_work_function_eV": 6.04}, "film": {"formula": "LiZn", "space_group": "Fd-3m", "lattice_lengths_A": [6.076, 6.076, 6.076], "face": "(100)", "cells_in_the_ending": 1, "outer_planes_before_relaxing": "LiZn, LiZn at 1.5 Å", "on_the_relaxed_bare_face": "each element's outermost atom lies at a depth of 0.0 Å for Li and 0.5 Å for Zn", "note": "The lattice lengths are the unstrained crystal's, and the bare levels the strained film's.", "bare_work_function_eV": 3.31}, "fit": "2 cells of LiZn(100) on 2 of IrO₂(110), with [010] along [001], in 39.9 Å² and 80 atoms; the film is strained by +4.0% and +4.0% in the plane and −4.0% along its normal", "values": {"work_of_separation_J_per_m2": 3.23, "shortest_distance_across_A": 1.9, "contact_potential_eV": -2.72}, "standard_errors": {}, "definitions": {"work_of_separation_J_per_m2": "The energy to part the interface into two relaxed slabs, with the film still strained.", "shortest_distance_across_A": "The shortest distance between an atom of the substrate and one of the film.", "contact_potential_eV": "The film's work function less the substrate's, on the bare faces that join."}, "search": ["the learned potential PET-MAD, with D3's dispersion, relaxed 32 placings, and has a work of separation of 3.41 J/m² for this one", "IrO₂ ends, before relaxing and in one cell of its face, in O, Ir₂O₂ at 1.2 Å, O at 2.4 Å", "LiZn ends, before relaxing and in one cell of its face, in LiZn, LiZn at 1.5 Å"], "other_endings": [], "bonding": "shortest distance across 1.90 Å (Li–O, the film's atom first); contacts within 1.17 times their covalent radii and 0.7 Å of both atoms' shortest: Li–O 12.5 per nm² at 1.90–2.00 Å, Zn–O 7.5 per nm² at 2.14–2.15 Å, Zn–Ir 5.0 per nm² at 2.55–2.61 Å, Li–Ir 7.5 per nm² at 2.55–2.58 Å", "structure": {"cell_A": [[6.318, 0.0, 0.0], [0.0, 6.322, 0.0], [0.0, 0.0, 36.0]], "symbols": "O Ir Ir O O O O Ir Ir O O O O Ir Ir O O O O Ir Ir O O O O Ir Ir O O O O Ir Ir O O O O Ir Ir O O O O Ir Ir O O O Li Zn Li Zn Li Zn Li Zn Li Zn Li Zn Li Zn Li Zn Li Zn Li Zn Li Zn Li Zn Li Zn Li Zn Li Zn Li Zn", "substrate_atoms": 48, "positions_from_the_learned_potential_A": [[6.32, 0.02, 6.54], [6.32, 3.18, 7.77], [1.58, 0.02, 7.68], [1.58, 1.98, 7.65], [1.58, 4.38, 7.64], [6.32, 0.01, 8.93], [6.32, 3.14, 9.69], [0.0, 6.32, 10.88], [1.58, 3.16, 10.88], [1.58, 5.11, 10.87], [1.58, 1.21, 10.88], [0.0, 3.16, 12.1], [0.0, 0.0, 12.85], [0.01, 3.16, 14.06], [1.58, 6.32, 14.08], [1.58, 1.95, 14.06], [1.58, 4.37, 14.06], [6.32, 6.3, 15.28], [0.02, 3.15, 16.01], [6.28, 0.01, 17.35], [1.6, 3.17, 17.22], [1.54, 5.12, 17.35], [1.56, 1.22, 17.31], [0.02, 3.13, 18.6], [3.16, 0.02, 6.54], [3.16, 3.18, 7.77], [4.74, 0.02, 7.68], [4.74, 1.98, 7.65], [4.74, 4.38, 7.64], [3.16, 0.01, 8.93], [3.16, 3.14, 9.69], [3.16, 6.32, 10.88], [4.74, 3.16, 10.88], [4.74, 5.11, 10.87], [4.74, 1.21, 10.88], [3.16, 3.16, 12.1], [3.16, 0.0, 12.85], [3.16, 3.16, 14.05], [4.74, 6.32, 14.07], [4.74, 1.95, 14.06], [4.74, 4.37, 14.06], [3.16, 0.0, 15.29], [3.17, 3.17, 16.0], [3.12, 6.31, 17.34], [4.76, 3.14, 17.21], [4.73, 5.09, 17.35], [4.7, 1.2, 17.32], [3.19, 3.17, 18.6], [2.71, 0.02, 29.46], [5.87, 0.02, 29.03], [4.3, 4.76, 27.75], [4.29, 1.6, 27.86], [5.87, 0.02, 26.3], [2.72, 0.02, 26.42], [4.29, 1.6, 24.94], [4.3, 4.76, 24.93], [2.72, 0.04, 23.5], [5.87, 0.0, 23.5], [4.19, 4.74, 22.05], [4.28, 1.63, 22.06], [5.81, 6.24, 20.78], [2.66, 0.1, 20.68], [4.2, 1.56, 19.1], [4.11, 4.97, 19.34], [5.87, 3.18, 29.46], [2.72, 3.18, 29.03], [1.14, 1.6, 27.75], [1.13, 4.76, 27.86], [2.71, 3.18, 26.3], [5.88, 3.18, 26.42], [1.14, 4.76, 24.94], [1.14, 1.6, 24.93], [5.87, 3.2, 23.48], [2.71, 3.16, 23.5], [1.12, 1.62, 22.05], [1.22, 4.73, 22.06], [2.71, 3.07, 20.4], [5.84, 3.27, 20.7], [0.97, 4.79, 19.11], [0.88, 1.27, 19.34]], "relaxed_positions_A": [[6.32, 0.02, 6.54], [6.32, 3.18, 7.77], [1.58, 0.02, 7.68], [1.58, 1.98, 7.65], [1.58, 4.38, 7.64], [6.32, 0.01, 8.93], [6.32, 3.14, 9.69], [0.0, 6.32, 10.88], [1.58, 3.16, 10.88], [1.58, 5.11, 10.87], [1.58, 1.21, 10.88], [0.0, 3.16, 12.1], [0.0, 0.0, 12.85], [0.01, 3.16, 14.05], [1.58, 6.32, 14.06], [1.58, 1.95, 14.06], [1.59, 4.37, 14.05], [6.32, 6.28, 15.25], [0.02, 3.15, 16.01], [6.29, 0.02, 17.31], [1.61, 3.17, 17.22], [1.56, 5.11, 17.32], [1.58, 1.23, 17.29], [0.03, 3.13, 18.56], [3.16, 0.02, 6.54], [3.16, 3.18, 7.77], [4.74, 0.02, 7.68], [4.74, 1.98, 7.65], [4.74, 4.38, 7.64], [3.16, 0.01, 8.93], [3.16, 3.14, 9.69], [3.16, 6.32, 10.88], [4.74, 3.16, 10.88], [4.74, 5.11, 10.87], [4.74, 1.21, 10.88], [3.16, 3.16, 12.1], [3.16, 0.0, 12.85], [3.17, 3.16, 14.05], [4.74, 6.32, 14.06], [4.75, 1.95, 14.06], [4.74, 4.37, 14.05], [3.16, 0.01, 15.26], [3.18, 3.19, 16.01], [3.13, 6.31, 17.31], [4.77, 3.15, 17.21], [4.74, 5.1, 17.33], [4.72, 1.21, 17.3], [3.19, 3.18, 18.57], [2.69, 0.02, 29.61], [5.85, 0.03, 29.17], [4.27, 4.76, 27.9], [4.27, 1.6, 28.01], [5.84, 0.02, 26.45], [2.69, 0.02, 26.56], [4.27, 1.6, 25.08], [4.27, 4.76, 25.07], [2.68, 0.06, 23.59], [5.85, -0.0, 23.57], [4.11, 4.75, 22.12], [4.26, 1.62, 22.11], [5.78, 6.21, 20.83], [2.6, 0.13, 20.71], [4.22, 1.54, 19.1], [4.05, 4.98, 19.36], [5.85, 3.18, 29.61], [2.69, 3.19, 29.17], [1.11, 1.6, 27.9], [1.11, 4.76, 28.01], [2.68, 3.18, 26.45], [5.85, 3.18, 26.56], [1.11, 4.76, 25.08], [1.11, 1.6, 25.07], [5.84, 3.22, 23.6], [2.69, 3.15, 23.6], [1.08, 1.65, 22.11], [1.21, 4.71, 22.11], [2.69, 3.05, 20.42], [5.78, 3.32, 20.76], [0.97, 4.8, 19.11], [0.79, 1.3, 19.36]], "largest_force_eV_per_A": 0.018}, "run_times": ["structure search with the learned potential PET-MAD and D3 (80 atoms): 151 s on 16 vCPUs (AMD EPYC).", "r²SCAN+rVV10 relaxation of a slab in our DFT code, 3 runs (32 to 80 atoms): 41 to 110 s each on 16 vCPUs (AMD EPYC).", "r²SCAN+rVV10 single point of a slab in our DFT code, 3 runs (32 to 80 atoms): 33 to 198 s each on 16 vCPUs (AMD EPYC, Intel Xeon)."]}